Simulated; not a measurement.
{"formula": "Rb2(NH3)2C2", "space_group": "C2/m", "property": "phonon spectrum", "method": {"name": "harmonic phonons by finite displacements in r²SCAN", "program": "The DFT code for the forces and phonopy 4.13 for the interpolation, with our own scripts for the force constants and sums", "known_error": "In our tests of r²SCAN on insulators without moments, the highest optical frequency at Γ, without any longitudinal shift, was typically 1.3% from the measured one (91 crystals) and the entropy at 298 K 1.2% (62), with nine in ten within about 6 and 4%, but one soft polar mode was 30% too low."}, "notes": ["The force constants are from frozen waves at 6 distinct wavevectors, on a superlattice that is at least 9 Å across.", "The LO–TO splitting is from Born charges and ε∞ found by perturbation theory with r²SCAN.", "On a superlattice under 10 Å across the displacements may be off by 5% or more, since it has few of the long waves on which they rest.", "The sums over the modes are given whether or not the crystal survives to each temperature, and leave out anharmonicity and thermal expansion.", "An instability between the calculated wavevectors could be missed, as could a weak one to a uniform strain.", "The Debye temperature is that of a Debye spectrum with the same mean frequency, and can lie far from the usual one, which rests on the sound waves.", "The dispersion's lines are in the reciprocal axes of the conventional cell, and run from Γ up to the wave that doubles the primitive cell. A point with * is interpolated, which is least sure for the lowest branches, and can make a real mode imaginary. At ζ = 0 the longitudinal modes have their shift for that direction. On a superlattice under 10 Å across, a low mode with * can be off by half or more, as one was in our test of HfVGe.", "Wavevectors q are in the reciprocal axes of the conventional cell.", "The remaining notes are on the crystal's structure and ground state.", "The gap in r²SCAN is typically 20 to 30% too narrow, by our tests."], "values": {"has_imaginary_modes": false, "highest_frequency_cm-1": 3320, "optical_frequencies_at_gamma_cm-1": [36, 48, 48, 51, 57, 71, 76, 79, 79, 92, 104, 116, 125, 127, 133, 134, 140, 160, 172, 175, 177, 182, 194, 204, 208, 212, 216, 225, 226, 226, 253, 521, 522, 552, 566, 578, 582, 611, 612, 647, 649, 660, 663, 1187, 1188, 1225, 1227, 1681, 1686, 1699, 1704, 1708, 1709, 1718, 1732, 1878, 1881, 3160, 3168, 3173, 3185, 3233, 3236, 3241, 3244, 3265, 3269, 3290, 3310], "frequencies_at_zone_boundary_cm-1": {"q = (0, 0, 1/2)": [23, 24, 24, 29, 49, 52, 56, 59, 62, 69, 78, 79, 92, 116, 117, 121, 125, 132, 135, 158, 161, 172, 179, 182, 188, 194, 204, 212, 213, 225, 226, 226, 231, 262, 521, 522, 552, 566, 578, 588, 610, 612, 645, 656, 660, 663, 1187, 1189, 1225, 1234, 1682, 1685, 1701, 1702, 1708, 1710, 1718, 1732, 1878, 1881, 3162, 3165, 3176, 3184, 3233, 3236, 3241, 3244, 3265, 3270, 3308, 3309], "q = (1/2, 1/2, 0)": [37, 42, 55, 55, 58, 63, 66, 71, 72, 79, 82, 89, 102, 105, 114, 117, 131, 136, 137, 152, 158, 158, 167, 172, 180, 187, 203, 205, 211, 229, 235, 247, 254, 256, 525, 527, 557, 558, 583, 587, 596, 599, 671, 674, 675, 680, 1184, 1188, 1218, 1220, 1691, 1694, 1701, 1702, 1705, 1706, 1720, 1723, 1878, 1881, 3163, 3164, 3167, 3167, 3240, 3248, 3249, 3265, 3272, 3273, 3288, 3311], "q = (1/2, 1/2, 1/2)": [37, 43, 53, 54, 59, 64, 67, 70, 75, 76, 81, 91, 98, 108, 116, 117, 128, 131, 143, 154, 156, 157, 166, 173, 182, 188, 203, 203, 211, 230, 235, 249, 252, 256, 525, 527, 557, 558, 583, 588, 595, 599, 671, 672, 675, 682, 1184, 1188, 1218, 1220, 1690, 1694, 1701, 1702, 1704, 1706, 1720, 1723, 1878, 1881, 3163, 3164, 3166, 3168, 3240, 3248, 3249, 3265, 3272, 3272, 3289, 3311], "q = (1, 0, 0)": [40, 48, 56, 56, 56, 62, 65, 66, 75, 76, 80, 85, 98, 105, 117, 120, 124, 131, 133, 147, 150, 168, 178, 187, 187, 193, 199, 208, 214, 221, 223, 225, 231, 250, 520, 522, 552, 569, 587, 606, 610, 615, 643, 645, 659, 661, 1186, 1193, 1223, 1231, 1682, 1685, 1702, 1704, 1708, 1714, 1719, 1727, 1878, 1881, 3163, 3166, 3178, 3178, 3233, 3236, 3241, 3244, 3262, 3283, 3290, 3320], "q = (1, 0, 1/2)": [43, 49, 54, 57, 59, 60, 60, 66, 67, 75, 83, 88, 99, 105, 110, 118, 130, 133, 135, 142, 155, 172, 173, 180, 190, 191, 199, 206, 214, 223, 225, 228, 230, 249, 520, 522, 552, 569, 587, 606, 611, 615, 642, 647, 660, 660, 1189, 1190, 1223, 1232, 1682, 1686, 1701, 1706, 1707, 1712, 1720, 1727, 1878, 1881, 3162, 3170, 3172, 3180, 3233, 3236, 3241, 3244, 3262, 3279, 3296, 3319]}, "dispersion_cm-1": {"(ζ, 0, 0)": {"ζ = 0": [0, 0, 0, 36, 48, 48, 51, 57, 71, 76, 79, 79, 102, 115, 116, 125, 127, 133, 134, 160, 160, 172, 177, 182, 185, 194, 204, 212, 212, 216, 225, 226, 240, 261, 521, 522, 552, 566, 578, 595, 611, 612, 647, 649, 660, 663, 1188, 1192, 1225, 1231, 1681, 1686, 1700, 1704, 1708, 1709, 1718, 1732, 1878, 1881, 3160, 3168, 3176, 3185, 3233, 3236, 3241, 3244, 3265, 3283, 3293, 3310], "ζ = 1/2*": [23, 33, 39, 46, 55, 56, 60, 65, 73, 75, 76, 79, 102, 109, 119, 122, 129, 132, 136, 147, 156, 169, 177, 181, 186, 195, 198, 210, 215, 220, 224, 226, 235, 256, 520, 522, 552, 568, 583, 601, 610, 613, 645, 647, 660, 662, 1187, 1193, 1224, 1231, 1682, 1686, 1701, 1704, 1708, 1712, 1719, 1730, 1878, 1881, 3161, 3168, 3176, 3182, 3233, 3236, 3241, 3244, 3263, 3283, 3291, 3316], "ζ = 1": [40, 48, 56, 56, 56, 62, 65, 66, 75, 76, 80, 85, 98, 105, 117, 120, 124, 131, 133, 147, 150, 168, 178, 187, 187, 193, 199, 208, 214, 221, 223, 225, 231, 250, 520, 522, 552, 569, 587, 606, 610, 615, 643, 645, 659, 661, 1186, 1193, 1223, 1231, 1682, 1685, 1702, 1704, 1708, 1714, 1719, 1727, 1878, 1881, 3163, 3166, 3178, 3178, 3233, 3236, 3241, 3244, 3262, 3283, 3290, 3320]}, "(0, ζ, 0)": {"ζ = 0": [0, 0, 0, 36, 48, 48, 52, 57, 71, 76, 79, 79, 92, 104, 116, 127, 133, 134, 140, 152, 160, 172, 175, 177, 182, 194, 204, 208, 216, 217, 226, 226, 253, 272, 521, 523, 552, 566, 578, 582, 611, 628, 647, 649, 663, 666, 1187, 1188, 1225, 1227, 1681, 1686, 1699, 1704, 1708, 1709, 1718, 1732, 1878, 1881, 3160, 3168, 3173, 3185, 3233, 3239, 3241, 3265, 3268, 3269, 3290, 3310], "ζ = 1/2*": [38, 43, 50, 57, 59, 64, 65, 71, 72, 79, 82, 90, 101, 108, 112, 116, 134, 136, 140, 149, 157, 160, 165, 173, 176, 189, 203, 204, 214, 227, 236, 248, 253, 256, 525, 527, 558, 558, 585, 586, 595, 597, 672, 673, 676, 679, 1184, 1188, 1219, 1219, 1691, 1694, 1701, 1702, 1704, 1706, 1720, 1723, 1878, 1881, 3163, 3164, 3167, 3167, 3240, 3248, 3249, 3265, 3272, 3273, 3288, 3311], "ζ = 1": [40, 48, 56, 56, 56, 62, 65, 66, 75, 76, 80, 85, 98, 105, 117, 120, 124, 131, 133, 147, 150, 168, 178, 187, 187, 193, 199, 208, 214, 221, 223, 225, 231, 250, 520, 522, 552, 569, 587, 606, 610, 615, 643, 645, 659, 661, 1186, 1193, 1223, 1231, 1682, 1685, 1702, 1704, 1708, 1714, 1719, 1727, 1878, 1881, 3163, 3166, 3178, 3178, 3233, 3236, 3241, 3244, 3262, 3283, 3290, 3320]}, "(0, 0, ζ)": {"ζ = 0": [0, 0, 0, 36, 48, 48, 51, 57, 71, 76, 79, 79, 92, 116, 117, 125, 127, 133, 134, 155, 160, 172, 176, 182, 189, 194, 204, 212, 216, 225, 226, 226, 230, 261, 521, 522, 552, 566, 578, 588, 611, 612, 649, 652, 660, 663, 1188, 1189, 1225, 1234, 1681, 1686, 1700, 1704, 1708, 1709, 1718, 1732, 1878, 1881, 3162, 3168, 3173, 3185, 3233, 3236, 3241, 3244, 3265, 3270, 3308, 3310], "ζ = 1/4*": [12, 13, 28, 32, 39, 50, 56, 58, 70, 71, 77, 81, 92, 116, 117, 124, 125, 132, 134, 156, 161, 171, 177, 182, 189, 194, 204, 212, 215, 225, 226, 226, 231, 261, 521, 522, 552, 566, 578, 588, 610, 612, 647, 654, 660, 663, 1187, 1189, 1225, 1234, 1681, 1686, 1700, 1703, 1708, 1710, 1718, 1732, 1878, 1881, 3162, 3167, 3174, 3185, 3233, 3236, 3241, 3244, 3265, 3270, 3308, 3310], "ζ = 1/2": [23, 24, 24, 29, 49, 52, 56, 59, 62, 69, 78, 79, 92, 116, 117, 121, 125, 132, 135, 158, 161, 172, 179, 182, 188, 194, 204, 212, 213, 225, 226, 226, 231, 262, 521, 522, 552, 566, 578, 588, 610, 612, 645, 656, 660, 663, 1187, 1189, 1225, 1234, 1682, 1685, 1701, 1702, 1708, 1710, 1718, 1732, 1878, 1881, 3162, 3165, 3176, 3184, 3233, 3236, 3241, 3244, 3265, 3270, 3308, 3309]}}, "density_of_states": {"bin_width_cm-1": 200, "percent_of_modes": [36, 11, 9, 8, 0, 3, 3, 0, 11, 3, 0, 0, 0, 0, 0, 6, 11]}, "mean_frequency_cm-1": 1011, "mean_frequency_by_element_cm-1": {"Rb": 68, "C": 468, "N": 454, "H": 1692}, "debye_temperature_of_the_mean_frequency_K": 1940, "widest_gap_cm-1": 1279, "branch_groups": [{"branches": 34, "range_cm-1": [0, 272], "kinetic_energy_percent": {"Rb": 35, "N": 30, "C": 29}}, {"branches": 2, "range_cm-1": [520, 527], "kinetic_energy_percent": {"H": 99}}, {"branches": 2, "range_cm-1": [552, 569], "kinetic_energy_percent": {"H": 99}}, {"branches": 4, "range_cm-1": [578, 628], "kinetic_energy_percent": {"H": 97}}, {"branches": 4, "range_cm-1": [642, 682], "kinetic_energy_percent": {"H": 97}}, {"branches": 2, "range_cm-1": [1184, 1193], "kinetic_energy_percent": {"H": 89, "N": 11}}, {"branches": 2, "range_cm-1": [1218, 1237], "kinetic_energy_percent": {"H": 88, "N": 12}}, {"branches": 8, "range_cm-1": [1681, 1732], "kinetic_energy_percent": {"H": 95}}, {"branches": 2, "range_cm-1": [1878, 1881], "kinetic_energy_percent": {"C": 100}}, {"branches": 4, "range_cm-1": [3160, 3185], "kinetic_energy_percent": {"H": 98}}, {"branches": 8, "range_cm-1": [3233, 3320], "kinetic_energy_percent": {"H": 92}}], "zero_point_energy_meV_per_atom": 188.1, "vibrational_free_energy_meV_per_atom": {"50 K": 188, "100 K": 185, "200 K": 173, "298 K": 155, "600 K": 75, "1000 K": -73}, "vibrational_entropy_J_per_K_mol_atoms": {"50 K": 3.1, "100 K": 7.7, "200 K": 14.8, "298 K": 19.9, "600 K": 30.6, "1000 K": 39.9}, "isochoric_heat_capacity_J_per_K_mol_atoms": {"50 K": 4.8, "100 K": 8.6, "200 K": 11.8, "298 K": 13.6, "600 K": 16.9, "1000 K": 19.7}, "isochoric_specific_heat_at_298_K_J_per_g_K": 0.715, "mean_on_site_force_constant_N_per_m": {"Rb": 30, "C": 440, "N": 706, "H": 246}, "rms_displacement_along_one_axis_at_298_K_Å": {"Rb": 0.174, "C": 0.178, "N": 0.178, "H": 0.21}, "rms_displacement_along_one_axis_at_0_K_Å": {"Rb": 0.058, "C": 0.088, "N": 0.086, "H": 0.143}, "rms_displacement_by_axis_at_298_K_Å": {"Rb": {"a": 0.199, "b": 0.159, "c": 0.163}, "C": {"a": 0.195, "b": 0.172, "c": 0.167}, "N": {"a": 0.184, "b": 0.178, "c": 0.175}, "H": {"a": 0.217, "b": 0.203, "c": 0.21}}}, "structure": {"cell": {"a": 10.759, "b": 4.92, "c": 11.516, "beta": 99.59}, "sites": [["Rb", "4i", 0.0801, 0, 0.3386], ["Rb", "4i", 0.3107, 0, 0.8998], ["C", "4i", 0.0076, 0, 0.947], ["C", "4i", 0.4507, 0, 0.4621], ["N", "4i", 0.2351, 0, 0.6258], ["N", "4i", 0.3749, 0, 0.1761], ["H", "4i", 0.2993, 0, 0.5688], ["H", "4i", 0.3919, 0, 0.2666], ["H", "8j", 0.0808, 0.3329, 0.8521], ["H", "8j", 0.1786, 0.1674, 0.6033]], "relaxed_in": "r²SCAN", "starting_structure": "a calculated one from the Materials Cloud three-dimensional crystals database, as copied in the data set Massive Atomic Diversity"}, "ground_state": {"method": "r²SCAN", "program": "dft", "energy_above_hull_meV_per_atom": 188, "magnetic_order": "none"}, "notes_on_the_results": {"notes": ["The optical frequencies at Γ are without the shift of the longitudinal modes, which takes none above the highest.", "The zone's boundary is listed only where a wave doubles the cell. The softest mode there has 78% of its kinetic energy on Rb and 11% on N, and moves the atoms mostly along a."]}, "run_times": {"this_property": ["r²SCAN single point, 185 runs: from 5 s (24 atoms, 64 k-points) to 33 s (48 atoms, 32 k-points) on 16 vCPUs, summing to 34 min.", "r²SCAN DFPT permittivity and Born charges with their ground state (24 atoms, 36 k-points, further k-points of its own for the field's response): 8 s on 16 vCPUs (AMD EPYC).", "phonopy, phonon spectrum and thermal properties from given force constants (24 atoms): 29 s on 4 vCPUs (Intel Xeon).", "phonopy, phonon density of states from given force constants (24 atoms): 12 s on 4 vCPUs (Intel Xeon).", "phonopy, phonon dispersion from given force constants (24 atoms): 2 s on 4 vCPUs (Intel Xeon).", "Together these used 9.2 vCPU-hours."]}}